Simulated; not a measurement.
{"formula": "ZnAl2GeN4", "space_group": "I-42m", "property": "point defect", "of": {"defect": "Ni on Zn's site"}, "method": {"name": "HSE06 supercell at one k-point, with the atoms held where r²SCAN left them after a search in PBEsol, and corrected for its size", "program": "VASP 6.6.1, with our DFT code for the band gap and the permittivities, and pydefect 0.10.1 for the correction", "known_error": "Twelve levels of V to Ni in five semiconductors, none an oxide or halide, lay 0.2 eV too near the valence band on average and up to 0.75."}, "notes": ["Charges from +4 to −2 were calculated, in a supercell of 80 atoms whose images lie 9.8 Å apart. There, at one mean-value k-point, away from Γ, VASP relaxed 31 defect structures with PBEsol, and then, with r²SCAN, the best at each charge that the defect held. A relaxation stops, often at its first step in the second functional, once it is predicted to gain under 4 meV more in the first or 8 meV in the second, and that gain is counted. One that runs out of steps may have up to 50 meV left. The size correction (after Kumagai and Oba) uses a static permittivity of 8.8 to 9.0 by axis.", "VASP then ran HSE06 on five of the defect's structures and on the perfect cell, with the atoms held. Those are the states that were stable in r²SCAN or might become so, with any other spin that lay lowest in PBEsol but that neither of the two could hold, and the hybrid hasn't tested any other charge. The valence-band top is the perfect cell's highest level, moved by r²SCAN's step from its k-point to the true top, and the gap of 4.2 eV is HSE06's by our DFT code.", "Where Ni has a partly filled d or f shell, its levels are less sure, since its structures and spins come from semilocal functionals, and a hybrid too can misplace such a shell.", "An electron that might trap itself beside it wasn't sought. Only the nearest neighbours are listed, so longer bonds may be left out.", "The remaining notes are on the crystal's structure and ground state.", "The gap in r²SCAN is typically 20 to 30% too narrow, by our tests."], "caution": "Some of these results are doubtful; see the notes after them.", "values": {"host_band_gap_eV": 4.23, "stable_charges": [1, 0, -1], "transition_levels": [{"charges": "+1/0", "above_valence_band_eV": 0.93, "below_conduction_band_eV": 3.3}, {"charges": "0/-1", "above_valence_band_eV": 3.49, "below_conduction_band_eV": 0.74}]}, "structure": {"cell": {"a": 4.462, "c": 8.725}, "sites": [["Zn", "2a", 0, 0, 0], ["Al", "4d", 0, 0.5, 0.25], ["Ge", "2b", 0, 0, 0.5], ["N", "8i", 0.2334, 0.2334, 0.3693]], "relaxed_in": "r²SCAN", "starting_structure": "a calculated one from the Alexandria database"}, "ground_state": {"method": "r²SCAN", "program": "our DFT code", "energy_above_hull_meV_per_atom": 9, "magnetic_order": "none"}, "notes_on_the_results": {"notes": ["As the Fermi level rises through the gap, the defect's charge goes from +1 to 0, then −1. (+1/0) lies 0.93 eV above the valence-band top and 3.30 eV below the conduction-band bottom. (0/−1) lies 3.49 eV above the valence-band top and 0.74 eV below the conduction-band bottom.", "Counting from the valence-band top, the study from r²SCAN's energies, in the same gap, has (+1/0) at 1.43 eV; (0/−1) at 3.47 eV.", "At a charge of 0, with two unpaired electrons and 90% of the atoms' spin on one Ni, it has 4 N at 2.02 Å, where Zn had 4 N at 2.03 Å. At a charge of −1, with one unpaired electron and 96% of the atoms' spin on one Ni, it has 4 N at 2.02 to 2.21 Å, where Zn had 4 N at 2.03 Å. At a charge of +1, with three unpaired electrons and 71% of the atoms' spin on one Ni, it has 4 N at 1.96 Å, where Zn had 4 N at 2.03 Å.", "In HSE06 some of the charge is in a band at a charge of +4 and +2, so those are left out.", "HSE06 often makes so wide a gap too narrow, by a few tenths of an eV or, in the widest, by over 2 eV, so levels may lie further from one edge or both than is given, and one just inside the true gap may be missed."]}, "run_times": {"this_property": ["Our DFT code, r²SCAN single point (8 atoms, 5×5×5 k-mesh): 6 s on 4 vCPUs (Intel Xeon Platinum 8259CL).", "Our DFT code, HSE06 single point (8 atoms, 75 k-points): 10 s on 16 vCPUs (AMD EPYC).", "Our DFT code, r²SCAN single point with band energies (8 atoms, 245 k-points, bands at 4 k-points): 5 s on 4 vCPUs (Intel Xeon 6975P-C).", "Our DFT code, r²SCAN DFPT Γ-point phonons, permittivity and Born charges with their ground state (8 atoms, 5×5×5 k-mesh, further k-points of its own for the field's response): 36 s on 4 vCPUs (Intel Xeon Platinum 8375C).", "pydefect, finite-size charge corrections, 38 runs: 1 to 4 s each on 4 vCPUs, summing to 77 s.", "Its runs, timed or not, include those on the perfect crystal, and the semilocal search for the defect's structures."]}}